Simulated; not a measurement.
{"formula": "Hf5NbIn2", "space_group": "I4/mmm", "property": "relaxed structure and formation energy", "method": {"name": "r²SCAN", "program": "dft", "known_error": "On alloys and other crystals with few anions or none in our tests, it missed measured formation enthalpies by 0.05 eV per atom and volumes by 1.5% on average. Its competing phases and elements may have used any of our builds. Put on one zero, their energies agreed within 0.13 meV per atom in nine of ten, but about one magnetic run in fifty ended in another state."}, "notes": ["A learned potential took the relaxation's first steps, and DFT finished it. No distortion of lower symmetry was looked for, except any that an order of spins or orbitals brings, so the crystal may be unstable against one.", "The values with spin–orbit coupling rest on a further run, with no atom moved. All the others leave it out.", "The hull is built from a list of measured and predicted phases of these elements, in the same method. Most of those were relaxed by a learned potential and then loosely by DFT, which in a few left the potential's cell as it was.", "In our tests the cohesive energies of 22 transition metals missed by 0.4 eV per atom on average, and a compound carries its elements' errors in proportion.", "The states at the Fermi level are averaged over about 0.1 eV.", "A label such as Hf1 counts that element's sites, in the structure's order.", "The formation energy is relative to hcp Hf, bcc Nb and tetragonal In.", "Our list of phases has no other structure of this formula, so none was compared."], "values": {"formation_energy_eV_per_atom": -0.107, "energy_above_hull_meV_per_atom": 77, "cohesive_energy_eV_per_atom": 5.49, "band_gap_eV": 0.0, "states_at_fermi_level_per_eV_per_atom": 0.71, "unenhanced_sommerfeld_coefficient_mJ_per_K2_per_mol_of_atoms": 1.67, "density_g_per_cm3": 11.67, "volume_Å3_per_atom": 21.62, "magnetic_order": "none", "formation_energy_with_spin_orbit_eV_per_atom": -0.11, "band_gap_with_spin_orbit_eV": 0.0, "states_at_fermi_level_with_spin_orbit_per_eV_per_atom": 0.7, "dimensions_of_bonding": 3, "is_polar": false, "nearest_neighbours_Å": {"Hf–Hf": 3.09, "Hf–Nb": 3.09, "In–In": 3.09}, "neighbours": {"Hf1": "4 Nb at 3.09 Å and 8 Hf at 3.10 Å [cuboctahedron]", "Hf2": "6 Hf (4 at 3.09 and 2 at 3.10 Å), 2 Nb at 3.10 Å and 4 In (2 at 3.19 and 2 at 3.20 Å) [cuboctahedron]", "Nb": "12 Hf (4 at 3.09 and 8 at 3.10 Å) [cuboctahedron]", "In": "4 In at 3.09 Å and 8 Hf (4 at 3.19 and 4 at 3.20 Å) [cuboctahedron]"}, "lowest_mixture_of_other_formulas": [{"formula": "Hf3In", "space_group": "I4/mmm", "share_of_atoms": 0.5, "formation_energy_eV_per_atom": -0.185, "structure_is_by_analogy": true}, {"formula": "Hf2NbIn", "space_group": "P4/mmm", "share_of_atoms": 0.5, "formation_energy_eV_per_atom": -0.183, "structure_is_from": "OQMD"}], "energy_above_that_mixture_meV_per_atom": 77}, "structure": {"cell": {"a": 4.372, "c": 18.092}, "sites": [["Hf", "2a", 0, 0, 0], ["Hf", "8g", 0, 0.5, 0.1213], ["Nb", "2b", 0, 0, 0.5], ["In", "4e", 0, 0, 0.2499]], "relaxed_in": "r²SCAN", "before_relaxation": {"source": "a calculated one from the Alexandria database", "space_group": "I4/mmm", "cell": {"a": 4.386, "c": 18.12}, "sites": [["Hf", "2a", 0, 0, 0], ["Hf", "8g", 0, 0.5, 0.1208], ["Nb", "2b", 0, 0, 0.5], ["In", "4e", 0, 0, 0.2499]]}}, "notes_on_the_results": {"notes": ["No lower state came from starting with parallel or opposed spins."]}, "run_times": {"relaxation_and_ground_state": ["The learned potential PET-MAD, first guess at the structure, which DFT may not use (8 atoms): 10 s on 4 vCPUs (Intel Xeon).", "r²SCAN single point, 14 runs: from 6 s (8 atoms, 200 k-points, light settings) to 25 s (16 atoms, 100 k-points, spin-polarised, light settings) on 4 vCPUs (AMD EPYC), summing to 2.9 min.", "r²SCAN single point, 2 runs (16 atoms, 100 k-points, spin-polarised, light settings): 17 to 30 s each on 16 vCPUs (Intel Xeon).", "r²SCAN relaxation (8 atoms, 243 k-points, 4 steps): 9 s on 4 vCPUs (AMD EPYC).", "r²SCAN relaxation (8 atoms, 512 k-points, 4 steps): 11 s on 16 vCPUs (Intel Xeon).", "r²SCAN single point with band energies (8 atoms, 243 k-points, bands at 127 k-points): 16 s on 4 vCPUs (AMD EPYC).", "r²SCAN single point with density of states (8 atoms, 147 k-points, 1,176-point k-mesh for the density of states): 13 s on 4 vCPUs (AMD EPYC).", "r²SCAN+SOC single point with density of states (8 atoms, 147 k-points, 1,176-point k-mesh for the density of states): 16 s on 16 vCPUs (AMD EPYC).", "Together these used 35 vCPU-minutes."]}}